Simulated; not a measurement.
{"formula": "Y2Rh3Pt", "space_group": "R-3m", "property": "electric field gradients and quadrupole couplings", "method": {"name": "r²SCAN", "program": "dft", "known_error": "These runs use's own PAW data, which differ from the ground state's."}, "notes": ["The gradients are for atoms at rest. Vzz is the tensor's principal value of largest size.", "Spin–orbit coupling is left out, which can move the gradients at and beside Pt. In our tests it moved some heavy elements' by next to nothing, and Bi's in Bi₂Se₃ by over half.", "We haven't compared a gradient at Pt with measurement, so the known error doesn't cover it."], "caution": "Some of these results are doubtful; see the notes after them.", "values": {"sites": {"Y": {"Vzz_1e21_V_per_m2": -0.12, "asymmetry": 0.0}, "Rh": {"Vzz_1e21_V_per_m2": -6.6, "asymmetry": 0.14}, "Pt": {"Vzz_1e21_V_per_m2": -20.5, "asymmetry": 0.0, "Vzz_axis": "along c"}}}, "structure": {"cell": {"a": 5.322, "c": 13.072}, "sites": [["Y", "6c", 0, 0, 0.3758], ["Rh", "9d", 0.5, 0, 0.5], ["Pt", "3a", 0, 0, 0]], "relaxed_in": "r²SCAN", "starting_structure": "a calculated one from the Alexandria database"}, "ground_state": {"method": "r²SCAN", "program": "dft", "energy_above_hull_meV_per_atom": 0, "magnetic_order": "none"}, "notes_on_the_results": {"notes": ["By Löwdin's projections in the DFT code, Pt's d orbitals hold 8.91 electrons, and dxy + dx²−y² − (dxz + dyz)/2 − dz² is +0.12, with z along the axis of Vzz. These counts move charge from anions to cations, so they compare only between sites with like neighbours, and to about 0.03 electron. A positive imbalance makes Vzz more positive, but uneven p orbitals, which aren't counted, often outweigh it.", "The gradient at Pt is what is left of large parts that cancel.", "At Y and Rh, a coarser mesh of k-points may change the gradient by up to a quarter, or by 0.04 × 10²¹ V/m² where it is small."]}, "run_times": {"this_property": ["r²SCAN single point with electric field gradients (6 atoms, 16×16×16 k-mesh): 1.9 min on 4 vCPUs (Intel Xeon).", "r²SCAN single point with electric field gradients on a coarser k-mesh as a check (6 atoms, 12×12×12 k-mesh): 17 s on 4 vCPUs (Intel Xeon).", "r²SCAN single point (6 atoms, 1,024 k-points): 18 s on 4 vCPUs (AMD EPYC).", "Together these used 10 vCPU-minutes."]}}